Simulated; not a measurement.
{"formula": "LaAuAs", "space_group": "P3m1", "property": "optical response and colour of a metal", "method": {"name": "r²SCAN", "program": "dft", "known_error": "In our tests on 21 metals, its reflectance near 633 nm missed the measured one by 4 percentage points in the median, but by 19 to 28 in copper, TiN and AuAl₂, and in an earlier test by 38 in VN."}, "notes": ["The spectrum is that of independent particles, without local fields or spin–orbit coupling. The free electrons' damping isn't calculated, but taken as 0.1 eV. The transitions between bands are smeared by 0.1 eV, and their lifetimes, which would smooth peaks and dips, are left out.", "A reflectance is a flat surface's at normal incidence, and the colour is that of its mirror reflection in daylight. They and ε are means over polarisations. The film is free-standing and has that mean ε, and the sunlight is AM1.5G. The sphere is far smaller than the wavelength, and a value for a range is a mean over photon energy. The dip is the lowest clear local minimum from 390 to 750 nm, and its place is only rough.", "r²SCAN puts the filled d bands of Au too high, so any transitions from them begin too low, in a true metal by some tenths of an eV. r²SCAN misplaces the f levels of La, so the transitions from or to them are unreliable.", "The lowest plasmon is taken as the first energy at which ε₁ rises through zero with an ε₂ under 2, or under 5 if that zero is sharp. The strongest peak of energy loss can lie far higher. Over 8 eV ε₁ often grazes zero, so the plasmon can be many eV wide, and another zero could have counted. Its energy hasn't been tested against measurement."], "caution": "The crystal's structure or ground state is in some doubt; see the notes after the results.", "structure": {"cell": {"a": 4.401, "c": 4.301}, "sites": [["La", "1a", 0, 0, 0], ["Au", "1b", "1/3", "2/3", 0.4405], ["As", "1c", "2/3", "1/3", 0.5508]], "relaxed_in": "r²SCAN", "starting_structure": "a calculated one from the Alexandria database"}, "values": {"unscreened_plasma_energy_of_free_electrons_eV": 3.47, "least_unscreened_plasma_energy_over_polarisations_eV": 3.34, "polarisation_of_plasmon_and_onset": "none, as they are those of the mean ε", "lowest_plasmon_eV": 12.82, "interband_onset_eV": 0.53, "reflectance_percent": {"450 nm": 39, "550 nm": 45, "633 nm": 47, "650 nm": 46}, "permittivity_at_633_nm": {"ε1": 11, "ε2": 20}, "dip_in_reflectance": {"wavelength_nm": 440, "reflectance_percent": 39}, "interband_ε2": {"0.5 eV": 0.57, "0.75 eV": 9.1, "1 eV": 7.1, "1.25 eV": 10, "1.5 eV": 14, "2 eV": 20, "3 eV": 13, "5 eV": 7.9}, "colour_CIELAB": {"L*": 73, "a*": 0, "b*": 6, "C*": 6}, "sunlight_absorbed_by_an_opaque_piece_percent": 56, "daylight_through_a_10_nm_film_percent": 26, "width_of_hyperbolic_range_eV": 0.0, "absorption_of_a_small_sphere_in_water_um2_per_um3": {"400 to 700 nm": 13, "700 to 1350 nm": 4.9}, "mean_interband_ε2_from_800_to_2500_nm": 8.6}, "ground_state": {"method": "r²SCAN", "program": "dft", "energy_above_hull_meV_per_atom": 108, "magnetic_order": "none"}, "notes_on_the_results": {"notes": ["The free electrons' plasma energy is 3.47 eV (3.3 across c and 3.7 along c). The mean ε₁ first rises through zero at 0.73 eV, but with an ε₂ of 12 that is too damped to count as a plasmon. The lowest zero that is sharp, or has little loss, is the plasmon at 12.82 eV. By axis, the lowest plasmons are: none under 8 eV (a zero at 0.59 eV is too damped) across c and 0.95 eV along c.", "Up to 8 eV, the mean ε₂ of the transitions between bands has a local peak of 20 at 2.0 eV. It first reaches 1 at 0.53 eV. A clear window, in which it stays under 1 just above the plasmon, is looked for only where the plasmon lies under 5 eV.", "At 633 nm, by axis, ε is 13 + 24i across c and 6.7 + 11i along c. Depending on the polarisation, it reflects 52% across c and 38% along c, a contrast of 14 points.", "Between 0.5 and 5 eV, a small sphere of it in water absorbs with its most prominent peak at 0.89 eV, where its cross-section for each volume is 9.8 μm² per μm³ and ε is −2.8 + 4.3i for the polarisation that absorbs most. By 5 eV that cross-section has risen further, to 59. The sphere's plasmon needs ε₁ near −3.5 and a small ε₂.", "From 4.43 eV to 5.24 eV, ε₁ is negative for one polarisation and positive for another, and that is the widest of several such stretches. But to count as hyperbolic it has to be larger in size than ε₂ in both, and no such range is 0.05 eV wide. Within that stretch it comes nearest at 4.80 eV, where ε is −2.6 + 8.1i across c and 3.2 + 9.8i along c.", "The remaining notes are on the crystal's structure and ground state.", "Another structure of this formula, one built by analogy with a form of LaAuSb, in space group P6_3/mmc, lies 33 meV per atom below the crystal."]}, "run_times": {"this_property": ["r²SCAN single point with independent-particle optics (3 atoms, 10×10×10 k-mesh, 56 bands, k·p interpolation between the k-points): 73 s on 4 vCPUs (Intel Xeon)."]}}